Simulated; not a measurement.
{"step": "Ta(NH)I3* → Ta(NH)I2* + I*", "face": "ε-TaN(10-11)", "about": "Part of a network of reactions for the thermal atomic layer deposition of TaN on itself. The slab was cut from the crystal at rev-vdW-DF2's lattice (a = 5.210, c = 2.913 Å), and is 9.2 Å thick, with its lowest 58% of atoms held and N outermost. In rev-vdW-DF2 it had the lowest surface energy of 12 endings with the film's own formula, of 4 low-index faces that aren't polar, each in its smallest cell. In rev-vdW-DF2's tests of this slab with Cl, CO and an adatom, a finer k-mesh than the energies' moved an energy of adsorption by up to 0.02 eV (0.7%), a wider cell (where the site was the same) by 0.006 eV (0.3%), and more held layers by 0.03 eV (1.1%), where the percentages are of those energies' mean size. Vibrations are taken on a rigid slab, so by the reduced mass the stretch of a bond to one of its N, other than H's, can be a quarter or more too low. The film is taken to be this form of the crystal, though it may grow in another, or be amorphous.", "method": "Plane-wave PAW DFT in our DFT code. rev-vdW-DF2 made the structures and vibrations, from starts that learned potentials proposed, and r²SCAN+rVV10, optB88-vdW and RPBE are single points on those structures. optB88-vdW is close kin to rev-vdW-DF2, so their agreement shows little, and RPBE has no dispersion, so it binds large fragments too weakly. A star marks what is adsorbed. Each fragment is alone in its cell on a clean face, where a film that grows is crowded and rough. Energies are electronic, with no zero-point energy unless they say so. The slab is Ta48N48, with its lowest 56 atoms held, in a cell of 1.12 nm² by 25 Å, with a dipole correction. Its k-mesh is 2×2 shifted for structures and 3×3 shifted for energies, which are extrapolated from a Gaussian smearing of 0.2 eV. Each energy had a search for lower electronic states. rev-vdW-DF2's also tested for a magnet, and the other methods have spin only where it found one. Wavenumbers are with the slab held still, so by the reduced mass the stretch of a bond to one of its atoms is too low, by up to about half where that atom is much the lighter. Reactants and products are each at their lowest found, and apart, from runs that aren't among those timed here. Atoms count as bonded within 1.22 times the sum of their covalent radii plus 0.1 Å, and hollows of different stacking aren't told apart.", "search": "The learned potential PET-MAD began 18 scans and 40 guesses with the bonds half made, and refined the lowest, which it also tried at 24 other places. Another learned potential climbed from 32 copies of the lowest tops. DFT tried 2 of the lowest paths, and a lower one may exist. Moves between sites and conformers are taken to be faster than the step. One calculator jumped between all these structures, which is the likely cause of any warning on its trajectory's energy.", "known_errors": ["Against 15 barriers of small molecules on Ru, Rh, Ir and NiAl, derived from measurements (three are those of functionals that match molecular beams, one of them RPBE), the mean absolute error was 0.41 eV (46% of the mean size) in rev-vdW-DF2, 0.50 (55%) in r²SCAN+rVV10, 0.35 (39%) in optB88-vdW and 0.16 (18%) in RPBE. On average rev-vdW-DF2 put the 7 from the gas 0.56 eV (77%) too low, the 5 splittings on the surface 0.29 eV (31%) too low and the 3 recombinations 0.28 eV (22%) too high. In rev-vdW-DF2, 29 differences between them of over 0.2 eV (0.87 on average) were 58% off, and 86% had the right sign. So rev-vdW-DF2 missed our pass mark (0.2 eV and 25%, with differences under 50% off and 85% right in sign). RPBE met it. Trends between faces are barely tested. No measured case had a halogen, a precursor or a large ligand, or was on Mo or a silicide.", "In all 26 whole reactions that were checked against tabulated enthalpies (of metal halides, carbonyls and RuO₄), all four methods put the way from the gaseous precursor to the film too far uphill, by a mean 1.6 to 1.9 eV a molecule (47% to 57% of the mean size). Their spread doesn't show this error, and how it's shared among the steps is unknown.", "A random 162 steps were searched again on PET-MAD alone, about three times as hard and from another seed. In rev-vdW-DF2 its top was over 0.1 eV lower (about 14% of a typical barrier) in 24, and that much higher in 11. Only 10 of the lower ones were converged saddles that lead to the products, and those were at most 0.5 eV lower.", "As a test of the program alone, VASP made r²SCAN+rVV10 single points on the same structures for 1099 steps of smaller fragments without spin. Its barriers differed from our DFT code's by a mean 0.004 eV (0.6% of their mean size), and by at most 0.03."], "outcome": "The top is a saddle that was converged on DFT's forces, with a negative curvature along its mode. DFT relaxations from its two sides gave the structures before and after it. Those could stop at 0.05 eV/Å, so either may be a shelf and no true minimum. The Ta–I distance is already 3.67 Å in the minimum before this saddle, which is past what counts as a bond. ", "reaction_energy_eV": {"rev-vdW-DF2": -1.9, "r²SCAN+rVV10": -2.12, "optB88-vdW": -1.89, "RPBE": -1.71, "range": "0.41 eV, 22% of their mean size (0.23 eV without RPBE)", "signs": "agree"}, "in_rev-vdW-DF2": {"apart": {"Ta(NH)I3*": "Ta to 1 N and 2 Ta; I to 2 Ta; N to 1 Ta", "Ta(NH)I2*": "Ta to 1 N and 4 Ta; I to 1 Ta; N to 2 Ta", "I*": "I to 2 Ta"}, "along_the_path": {"before": {"eV_against_the_top_on_the_structures_mesh": -0.01, "parting_Ta1–I4_Å": 3.67, "bonded": "Ta to 2 N and 4 Ta; I to 1 Ta; I to 2 Ta; N to 2 Ta"}, "top": {"eV_against_the_top_on_the_structures_mesh": 0.0, "parting_Ta1–I4_Å": 3.79, "bonded": "Ta to 2 N and 4 Ta; I to 1 Ta; I to 2 Ta; N to 2 Ta"}, "after": {"eV_against_the_top_on_the_structures_mesh": -0.5, "parting_Ta1–I4_Å": 3.64, "bonded": "Ta to 2 N and 4 Ta; I to 3 Ta; I to 2 Ta; N to 2 Ta"}}, "at_the_top": {"bonds_to_the_slab_Å": {"Ta1–N(s)": [1.98, 2.16], "Ta1–Ta(s)": [2.82, 3.15, 3.17, 3.4], "I2–Ta(s)": [2.95], "I4–Ta(s)": [2.84, 3.14], "N5–Ta(s)": [2.15, 2.32]}, "own_bonds_Å": {"Ta1–I2": 3.03, "Ta1–I3": 2.72, "Ta1–N5": 2.02, "N5–H6": 1.02}, "bader_charge_e": -0.64, "bader_charges_e": {"Ta1": 1.88, "I2": -0.5, "I3": -0.5, "I4": -0.48, "N5": -1.42, "H6": 0.39}, "work_function_eV": {"clean": 4.28, "with_it": 4.55}, "d_band_centre_of_the_bonded_atoms_when_clean_eV": 0.92, "largest_move_of_a_slab_atom_Å": 0.25, "wavenumbers_cm-1": "4i 27 43 45 53 59 82 105 106 121 158 200 304 484 553 719 752 3400", "structure_Å": "Ta1 0.00 0.00 1.11; I2 1.50 2.52 1.88; I3 -0.38 -0.57 3.74; I4 -3.54 1.23 1.74; N5 1.61 -1.20 0.84; H6 1.98 -1.71 1.64; Ta(s) -1.44 0.17 -1.31; Ta(s) 0.54 -2.48 -0.77; Ta(s) 0.42 2.75 -0.85; N(s) 0.62 0.69 -0.83; Ta(s) 2.72 0.07 -0.50; N(s) -1.11 -1.37 0.20; Ta(s) -4.90 0.10 -0.85; Ta(s) -2.68 2.75 -0.50"}}, "notes": ["In rev-vdW-DF2, r²SCAN+rVV10, optB88-vdW, RPBE the top lies below the reactants or the products, so the barrier is at least the rise to the higher of those."], "doubts": ["Some of these results are doubtful; see the notes after them."], "notes_on_the_results": {"doubts": ["Ta(NH)I3* has a pose 1.19 eV lower in rev-vdW-DF2 that counts as broken, though its Ta–I distance is only 3.69 Å, so its energy depends on where a bond is taken to end."]}, "run_times": ["a search for a fragment's poses with the learned potential PET-MAD (102 atoms): 964 s on 16 vCPUs (Intel Xeon).", "a search for a step's saddles with the learned potential PET-MAD (102 atoms): 741 s on 16 vCPUs (Intel Xeon).", "rev-vdW-DF2 search for a saddle and its ends in our DFT code, with the learned potential PET-MAD choosing the steps, 4 runs (102 atoms): 780 to 1,556 s each on 16 vCPUs (AMD EPYC, Intel Xeon).", "rev-vdW-DF2 relaxation of a slab in our DFT code (96 atoms): 72 s on 16 vCPUs (AMD EPYC).", "rev-vdW-DF2 single point on a slab in our DFT code, with a search for lower electronic states, 3 runs (96 to 102 atoms): 51 to 1,028 s each on 16 vCPUs (AMD EPYC, Intel Xeon).", "r²SCAN+rVV10 single point on a slab in our DFT code, with a search for lower electronic states, 2 runs (96 to 102 atoms): 514 to 716 s each on 16 vCPUs (Intel Xeon).", "optB88-vdW single point on a slab in our DFT code, with a search for lower electronic states, 2 runs (96 to 102 atoms): 78 to 193 s each on 16 vCPUs (AMD EPYC, Intel Xeon).", "RPBE single point on a slab in our DFT code, with a search for lower electronic states, 2 runs (96 to 102 atoms): 153 to 411 s each on 16 vCPUs (Intel Xeon).", "searches for saddles and their ends with a learned potential, and not DFT (102 atoms): 30 s on one shared H100.", "rev-vdW-DF2 force constants of an adsorbate by finite differences in our DFT code (102 atoms): 863 s on 16 vCPUs (AMD EPYC)."]}